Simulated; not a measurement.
{"formula": "Cs3Ba2USe6", "space_group": "C2/m", "property": "phonon spectrum", "method": {"name": "harmonic phonons by finite displacements in r²SCAN+rVV10", "program": "The DFT code for the forces and phonopy 4.13 for the interpolation, with our own scripts for the force constants and sums", "known_error": "In our tests of r²SCAN on magnetic insulators, mostly with a U, the highest optical frequency at Γ, without any longitudinal shift, was typically 1% from the measured one and at worst 35% (17 crystals), and the entropy, which lacks the spins' part, up to 22% too low (4)."}, "notes": ["The force constants are from frozen waves at 8 distinct wavevectors, on a superlattice that is at least 15 Å across.", "Its magnetic state has less symmetry than its space group, as has any distortion that comes with it, which can split modes, and where it makes two kinds of one named point, the softer is listed.", "The LO–TO splitting is from Born charges and ε∞ found by perturbation theory with PBEsol+U, on the crystal as relaxed in PBEsol+U, with a U of 4 eV on uranium, so the longitudinal modes and the highest frequency are less sure than the rest.", "The optical frequencies at Γ are without the shift of the longitudinal modes.", "The sums over the modes are given whether or not the crystal survives to each temperature, and leave out anharmonicity, thermal expansion and the spins' part.", "An instability between the calculated wavevectors could be missed, as could a weak one to a uniform strain.", "The Debye temperature is that of a Debye spectrum with the same mean frequency, and can lie far from the usual one, which rests on the sound waves.", "The dispersion's lines are in the reciprocal axes of the conventional cell, and run from Γ up to the wave that doubles the primitive cell. A point with * is interpolated, which is least sure for the lowest branches, and can make a real mode imaginary. At ζ = 0 the longitudinal modes have their shift for that direction. The moments make some equivalent directions unlike. Each line is only one of those, and its indices don't say which.", "Wavevectors q are in the reciprocal axes of the conventional cell. After ≡ comes the shortest equivalent one.", "The vibrations are calculated without spin–orbit coupling, which can shift them with such heavy atoms.", "The remaining notes are on the crystal's structure and ground state.", "A partly filled 5f shell has several states in r²SCAN, and a calculation can end in one that is up to 0.1 eV per atom above the lowest, with another gap and another ranking of the magnetic orders.", "The ground state's moments on uranium are the spins alone, without the orbital moments that spin–orbit coupling brings. The real moments on uranium, and their order, may be quite different, or they may vanish.", "r²SCAN puts the filled 5f levels of uranium too high and the empty ones too low, so the real gap may be much wider than r²SCAN's.", "With spin–orbit coupling a gap in r²SCAN+rVV10 is usually too narrow, so it needn't be nearer the real one than the gap without.", "r²SCAN+rVV10 can choose the wrong magnetic order, or give one to a crystal that really has none."], "caution": "The crystal's structure or ground state is in some doubt; see the notes after the results.", "structure": {"cell": {"a": 7.953, "b": 13.705, "c": 8.619, "beta": 107.78}, "sites": [["Cs", "2a", 0, 0, 0], ["Cs", "4g", 0, 0.3231, 0], ["Ba", "4h", 0, 0.1655, 0.5], ["U", "2d", 0, 0.5, 0.5], ["Se", "4i", 0.2798, 0, 0.6985], ["Se", "8j", 0.2088, 0.3554, 0.6934]], "relaxed_in": "r²SCAN+rVV10", "starting_structure": "a calculated one from the Alexandria database"}, "values": {"has_imaginary_modes": false, "highest_frequency_cm-1": 192, "optical_frequencies_at_gamma_cm-1": [34, 47, 50, 52, 52, 52, 56, 63, 68, 70, 86, 87, 88, 95, 96, 102, 103, 112, 112, 112, 117, 124, 124, 127, 127, 128, 130, 133, 136, 161, 164, 169, 180], "highest_longitudinal_frequency_at_gamma_cm-1": 190, "frequencies_at_zone_boundary_cm-1": {"q = (1, 0, 0) ≡ (0, 1, 0)": [25, 34, 37, 41, 43, 46, 48, 52, 53, 62, 64, 67, 70, 75, 80, 80, 81, 101, 102, 104, 112, 113, 119, 120, 122, 126, 126, 128, 129, 132, 136, 148, 162, 166, 184, 187], "q = (0, 0, 1/2)": [28, 30, 31, 41, 45, 46, 48, 52, 55, 59, 63, 65, 72, 73, 87, 87, 94, 95, 104, 104, 111, 111, 113, 118, 123, 124, 126, 127, 128, 133, 135, 138, 161, 164, 181, 192], "q = (1/2, 1/2, 0)": [31, 33, 34, 43, 44, 50, 55, 56, 58, 62, 62, 65, 67, 71, 75, 80, 84, 97, 102, 107, 110, 113, 119, 122, 123, 125, 125, 127, 128, 131, 136, 149, 166, 167, 184, 184], "q = (1, 0, 1/2) ≡ (0, 1, 1/2)": [31, 34, 37, 43, 44, 47, 51, 56, 62, 62, 63, 64, 65, 68, 73, 79, 89, 97, 103, 108, 113, 113, 120, 120, 122, 125, 125, 125, 128, 130, 140, 148, 166, 172, 177, 183], "q = (1/2, 1/2, 1/2)": [32, 32, 37, 41, 44, 44, 45, 54, 56, 59, 64, 65, 69, 72, 73, 84, 87, 100, 101, 104, 111, 113, 120, 122, 123, 124, 125, 127, 128, 131, 140, 147, 164, 170, 179, 183]}, "dispersion_cm-1": {"(ζ, 0, 0)": {"ζ = 0": [0, 0, 0, 35, 47, 51, 52, 52, 52, 56, 63, 68, 70, 86, 87, 88, 95, 101, 102, 103, 112, 112, 112, 117, 124, 126, 127, 128, 130, 133, 136, 137, 164, 167, 180, 189], "ζ = 1/2*": [31, 36, 40, 40, 44, 46, 50, 53, 61, 61, 62, 64, 70, 72, 74, 80, 89, 93, 102, 108, 109, 117, 117, 122, 123, 124, 125, 127, 130, 135, 137, 140, 166, 172, 181, 186], "ζ = 1": [25, 34, 37, 41, 43, 46, 48, 52, 53, 62, 64, 67, 70, 75, 80, 80, 81, 101, 102, 104, 112, 113, 119, 120, 122, 126, 126, 128, 129, 132, 136, 148, 162, 166, 184, 187]}, "(0, ζ, 0)": {"ζ = 0": [0, 0, 0, 34, 47, 50, 52, 52, 53, 57, 63, 68, 70, 86, 87, 88, 96, 101, 102, 103, 111, 112, 112, 118, 124, 127, 127, 128, 130, 133, 136, 136, 161, 169, 180, 190], "ζ = 1/2*": [15, 25, 33, 36, 43, 47, 48, 53, 54, 61, 61, 68, 70, 75, 81, 85, 94, 98, 104, 105, 107, 113, 119, 119, 123, 126, 127, 129, 129, 133, 136, 142, 162, 167, 182, 189], "ζ = 1": [25, 34, 37, 41, 43, 46, 48, 52, 53, 62, 64, 67, 70, 75, 80, 80, 81, 101, 102, 104, 112, 113, 119, 120, 122, 126, 126, 128, 129, 132, 136, 148, 162, 166, 184, 187]}, "(0, 0, ζ)": {"ζ = 0": [0, 0, 0, 34, 47, 51, 52, 52, 52, 56, 63, 68, 72, 86, 88, 93, 95, 100, 102, 103, 112, 112, 112, 117, 124, 125, 127, 128, 129, 130, 133, 136, 161, 164, 180, 189], "ζ = 1/4*": [17, 18, 30, 34, 47, 48, 49, 51, 53, 56, 63, 67, 72, 84, 88, 90, 95, 95, 103, 104, 111, 111, 113, 118, 124, 124, 127, 128, 128, 133, 136, 136, 161, 164, 181, 190], "ζ = 1/2": [28, 30, 31, 41, 45, 46, 48, 52, 55, 59, 63, 65, 72, 73, 87, 87, 94, 95, 104, 104, 111, 111, 113, 118, 123, 124, 126, 127, 128, 133, 135, 138, 161, 164, 181, 192]}}, "density_of_states": {"bin_width_cm-1": 10, "percent_of_modes": [0, 0, 2, 6, 9, 8, 9, 6, 4, 5, 7, 7, 15, 6, 2, 0, 4, 2, 5, 0]}, "mean_frequency_cm-1": 96, "mean_frequency_by_element_cm-1": {"Cs": 56, "Ba": 88, "U": 111, "Se": 117}, "debye_temperature_of_the_mean_frequency_K": 185, "widest_gap_cm-1": 12, "branch_groups": [{"branches": 32, "range_cm-1": [0, 149], "kinetic_energy_percent": {"Se": 48, "Cs": 28, "Ba": 18}}, {"branches": 4, "range_cm-1": [161, 192], "kinetic_energy_percent": {"Se": 65, "U": 32}}], "zero_point_energy_meV_per_atom": 17.9, "vibrational_free_energy_meV_per_atom": {"50 K": 16, "100 K": 8, "200 K": -24, "298 K": -67, "600 K": -246, "1000 K": -542}, "vibrational_entropy_J_per_K_mol_atoms": {"50 K": 9.7, "100 K": 22.0, "200 K": 37.7, "298 K": 47.3, "600 K": 64.6, "1000 K": 77.3}, "isochoric_heat_capacity_J_per_K_mol_atoms": {"50 K": 14.0, "100 K": 20.9, "200 K": 23.8, "298 K": 24.4, "600 K": 24.8, "1000 K": 24.9}, "isochoric_specific_heat_at_298_K_J_per_g_K": 0.211, "mean_on_site_force_constant_N_per_m": {"Cs": 29, "Ba": 72, "U": 217, "Se": 70}, "rms_displacement_along_one_axis_at_298_K_Å": {"Cs": 0.161, "Ba": 0.116, "U": 0.093, "Se": 0.118}, "rms_displacement_along_one_axis_at_0_K_Å": {"Cs": 0.051, "Ba": 0.041, "U": 0.031, "Se": 0.047}, "rms_displacement_by_axis_at_298_K_Å": {"Cs": {"a": 0.18, "b": 0.16, "c": 0.15}, "Ba": {"a": 0.106, "b": 0.106, "c": 0.132}, "U": {"a": 0.091, "b": 0.09, "c": 0.099}, "Se": {"a": 0.117, "b": 0.117, "c": 0.119}}}, "ground_state": {"method": "r²SCAN+rVV10", "program": "dft", "energy_above_hull_meV_per_atom": 0, "magnetic_order": "antiferromagnetic"}, "notes_on_the_results": {"notes": ["The zone's boundary is listed only where a wave doubles the cell. The softest mode there has 67% of its kinetic energy on Cs and 16% on Se. Cs moves furthest.", "The forces are those of its calculated antiferromagnetic order at 0 K.", "The remaining notes are on the crystal's structure and ground state.", "The spins lie 7.9 Å or more apart and hardly couple, so they would be paramagnetic at all but the lowest temperatures.", "The ground state's band edges weren't searched for again with spin–orbit coupling, so its gap with that may be too wide."]}, "run_times": {"this_property": ["r²SCAN+rVV10 single point, 178 runs (spin-polarised): from 6.5 min (24 atoms, 32 k-points) to 87 min (48 atoms, 16 k-points) on 16 vCPUs (Intel Xeon), summing to 67 h.", "PBEsol+U single point, 3 runs (24 atoms, spin-polarised): from 37 s (18 k-points) to 2.9 min (64 k-points) on 16 vCPUs (Intel Xeon), summing to 4.3 min.", "PBEsol+U single point, 2 runs (24 atoms, 8 k-points, spin-polarised, light settings): 51 to 75 s each on 4 vCPUs (Intel Xeon).", "PBEsol+U search for the lowest filling of the orbitals, 2 runs (24 atoms, 4 k-points, spin-polarised, light settings): 29 to 36 s each on 4 vCPUs (Intel Xeon).", "PBEsol+U relaxation, 3 runs (24 atoms, spin-polarised): from 2.0 min (24 k-points, 2 steps) to 4.4 min (18 k-points, 7 steps) on 16 vCPUs (Intel Xeon), summing to 9.6 min.", "PBEsol+U single point with band energies, 3 runs (24 atoms, 48 k-points, spin-polarised): from 2.1 min (bands at 30 k-points) to 4.0 min (bands at 69 k-points) on 16 vCPUs (Intel Xeon), summing to 10 min.", "PBEsol+U DFPT permittivity and Born charges with their ground state (24 atoms, 32 k-points, 192-point k-mesh for the field's response in a reduced basis, spin-polarised): 26 min on 32 vCPUs (Intel Xeon).", "phonopy, phonon spectrum and thermal properties from given force constants (12 atoms): 4 s on 4 vCPUs (AMD EPYC).", "phonopy, phonon density of states from given force constants (12 atoms): 3 s on 4 vCPUs (AMD EPYC).", "phonopy, phonon dispersion from given force constants (12 atoms): 2 s on 4 vCPUs (AMD EPYC).", "Together these used 1094 vCPU-hours."]}}